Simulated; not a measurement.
{"formula": "Ti2Pd4Pt", "space_group": "C2/m", "property": "plasma frequency and Fermi velocity", "method": {"name": "r²SCAN", "program": "The DFT code and BoltzTraP2 26.3.1", "known_error": "In our tests on 28 metals, its plasma frequencies missed the measured ones by 13% in the median and were mostly too high, most of all in the magnets Fe and FeSn, at 1.7 and 2.6 times the measured."}, "notes": ["BoltzTraP2 interpolated the bands from 4193 irreducible k-points. The sums over the Fermi surface are at 300 K, without spin–orbit coupling. The plasma frequency is Drude's, unscreened. All electrons are taken to have one mean free path λ, which isn't calculated. Correlations that make electrons heavier are left out."], "values": {"plasma_frequency_eV": 3.37, "rms_fermi_velocity_1e5_m_per_s": 3.95, "resistivity_times_mean_free_path_1e-16_ohm_m2": 18.5, "lowest_plasma_frequency_eV": 2.86, "highest_plasma_frequency_eV": 3.63, "resistivity_times_mean_free_path_along_best_axis_1e-16_ohm_m2": 16.7, "resistivity_times_mean_free_path_along_worst_axis_1e-16_ohm_m2": 23.5}, "structure": {"cell": {"a": 8.954, "b": 3.775, "c": 6.264, "beta": 97.6}, "sites": [["Ti", "4i", 0.4245, 0, 0.2716], ["Pd", "4i", 0.1355, 0, 0.426], ["Pd", "4i", 0.282, 0, 0.8549], ["Pt", "2a", 0, 0, 0]], "relaxed_in": "r²SCAN", "starting_structure": "a calculated one from the Alexandria database"}, "ground_state": {"method": "r²SCAN", "program": "dft", "energy_above_hull_meV_per_atom": 54, "magnetic_order": "none"}, "notes_on_the_results": {"notes": ["The plasma frequency is 3.63 eV along [101], 3.56 along b and 2.86 at 19° from [10−1], with a root mean square of 3.37. On their own k-mesh, these sums have 0.42 states per eV and atom at the Fermi level.", "The resistivity times λ is 16.7 × 10⁻¹⁶ Ω m² at 5° from [101], 16.8 along b and 23.5 at 16° from [10−1], with a harmonic mean of 18.5."]}, "run_times": {"this_property": ["r²SCAN single point with band energies, 9 runs (7 atoms, 480 k-points): from 10 s (bands at 216 k-points) to 22 s (bands at 1,513 k-points) on 16 vCPUs (AMD EPYC), summing to 2.1 min.", "BoltzTraP2, band interpolation and Boltzmann transport, 3 runs (7 atoms, 4 bands): from 4 s (216 irreducible k-points) to 12 s (1,513 irreducible k-points) on 4 vCPUs (AMD EPYC), summing to 21 s.", "BoltzTraP2, band interpolation and Boltzmann transport (7 atoms, 4 bands, 4,193 irreducible k-points): 45 s on 32 vCPUs (AMD EPYC).", "Together these used 59 vCPU-minutes."]}}